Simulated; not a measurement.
{"formula": "C28H46Ni", "space_group": "P-1", "property": "effective masses", "method": {"name": "r²SCAN+rVV10 without spin–orbit coupling or phonons, as the bare bands' conductivity masses, averaged over each edge's carriers at 300 K", "program": "The DFT code and BoltzTraP2 26.3.1"}, "notes": ["A carrier's mass is the harmonic mean over directions.", "The distance to the next band is the least at one k-point, among the states within 0.1 eV of the edge.", "A density-of-states mass is that of one band with both spins which would hold as many carriers.", "The moments are held in their order, which a real crystal may have lost at 300 K. Another order, even of nearly the same energy, can halve or double a heavy mass.", "Values are capped at 50 mₑ. A heavier mass is only rough, and the interpolation's noise can make it far too light.", "Coordinates of k are in the reciprocal axes of the conventional cell.", "The remaining notes are on the crystal's structure and ground state.", "Without a U, the gap in r²SCAN+rVV10 of a compound with moments on an open d shell can be several times too narrow.", "r²SCAN+rVV10 can choose the wrong magnetic order, or give one to a crystal that really has none."], "caution": "Some of these results are doubtful; see the notes after them.", "structure": {"cell": {"a": 8.406, "b": 8.885, "c": 9.076, "alpha": 82.93, "beta": 81.56, "gamma": 61.96}, "sites": [["Ni", "1a", 0, 0, 0], ["C", "2i", 0.0415, 0.2135, 0.2582], ["C", "2i", 0.0576, 0.6101, 0.6771], ["C", "2i", 0.0752, 0.8062, 0.8409], ["C", "2i", 0.1139, 0.7263, 0.9869], ["C", "2i", 0.1814, 0.8946, 0.8007], ["C", "2i", 0.193, 0.9899, 0.6542], ["C", "2i", 0.2258, 0.1862, 0.1795], ["C", "2i", 0.247, 0.1285, 0.6691], ["C", "2i", 0.2442, 0.7627, 0.0377], ["C", "2i", 0.2847, 0.867, 0.9218], ["C", "2i", 0.2988, 0.5563, 0.2634], ["C", "2i", 0.3186, 0.7104, 0.1874], ["C", "2i", 0.328, 0.8654, 0.5396], ["C", "2i", 0.4835, 0.3263, 0.8248], ["H", "2i", 0.0225, 0.4027, 0.4006], ["H", "2i", 0.0549, 0.6493, 0.0483], ["H", "2i", 0.0647, 0.1173, 0.3516], ["H", "2i", 0.0588, 0.0516, 0.6127], ["H", "2i", 0.0816, 0.51, 0.7668], ["H", "2i", 0.1583, 0.2145, 0.7551], ["H", "2i", 0.1891, 0.5871, 0.6184], ["H", "2i", 0.2102, 0.2793, 0.0847], ["H", "2i", 0.1573, 0.582, 0.2841], ["H", "2i", 0.2417, 0.2039, 0.5635], ["H", "2i", 0.2402, 0.8178, 0.2594], ["H", "2i", 0.3025, 0.0586, 0.1379], ["H", "2i", 0.3053, 0.2024, 0.2556], ["H", "2i", 0.2878, 0.7698, 0.5201], ["H", "2i", 0.3399, 0.933, 0.4329], ["H", "2i", 0.3857, 0.072, 0.699], ["H", "2i", 0.3554, 0.5209, 0.3708], ["H", "2i", 0.3773, 0.9188, 0.925], ["H", "2i", 0.3727, 0.4464, 0.1945], ["H", "2i", 0.3972, 0.4389, 0.8884], ["H", "2i", 0.462, 0.7982, 0.58], ["H", "2i", 0.4376, 0.3512, 0.7137], ["H", "2i", 0.463, 0.2192, 0.8792]], "relaxed_in": "r²SCAN+rVV10", "starting_structure": "a measured one from the Crystallography Open Database"}, "values": {"electron_mass_mₑ": 20, "electron_masses_by_direction_mₑ": {"at 6° from [1−10]": 9.9, "at 16° from [101]": 27, "at 4° from [11−1]": "over 50"}, "electron_density_of_states_mass_mₑ": 9.5, "effective_density_of_conduction_states_at_300_K_per_cm3": 7.3e+20, "conduction_bottom_at": "zone-boundary point k = (0, 0, 0.5)", "distance_to_the_next_conduction_band_of_its_spin_eV": 0.0, "distance_to_the_conduction_bottom_of_the_other_spin_eV": 1.56, "hole_mass_mₑ": 14, "hole_masses_by_direction_mₑ": {"at 2° from [1−10]": 6.8, "at 8° from c": 17, "at 16° from [110]": "over 50"}, "hole_density_of_states_mass_mₑ": 6.4, "effective_density_of_valence_states_at_300_K_per_cm3": 4.1e+20, "valence_top_at": "zone-boundary point k = (0.5, 0, 0)", "distance_to_the_next_valence_band_of_its_spin_eV": 0.1, "distance_to_the_valence_top_of_the_other_spin_eV": 1.56}, "ground_state": {"method": "r²SCAN+rVV10", "program": "dft", "energy_above_hull_meV_per_atom": 85, "magnetic_order": "ferromagnetic", "kind_of_order_is_decided_in_this_method": false}, "notes_on_the_results": {"notes": ["Electrons, whose edge lies at the zone-boundary point k = (0, 0, 0.5): 9.93 mₑ at 6° from [1−10], 27.0 at 16° from [101] and 62 at 4° from [11−1], with a harmonic mean of 19.5. Their density-of-states mass, that of one band with both spins which would hold as many carriers as all their valleys do, is 9.47 mₑ. At the edge's own wavevector, the next band of its spin lies 0.02 eV higher. Among the states within 0.1 eV of the edge, that vertical distance falls to zero. The other spin's edge lies about 1.56 eV higher.", "Holes, whose edge lies at the zone-boundary point k = (0.5, 0, 0): 6.75 mₑ at 2° from [1−10], 16.7 at 8° from c and 100 at 16° from [110], with a harmonic mean of 13.8. Their density-of-states mass, that of one band with both spins which would hold as many carriers as all their valleys do, is 6.42 mₑ. At the edge's own wavevector, the next band of its spin lies 0.17 eV lower. Among the states within 0.1 eV of the edge, that vertical distance falls to about 0.10 eV. The other spin's edge lies about 1.56 eV lower.", "HSE06 puts the conduction bottom at zone-boundary point k = (0.5, 0.5, 0.5), so the electrons' masses may differ from these.", "The gap of these bands, 1.56 eV, is well under HSE06's, 3.09, but HSE06 can overstate the gaps of such compounds, so either may be the nearer.", "The remaining notes are on the crystal's structure and ground state.", "Its volume ends 7% smaller than in the measured structure from which it began. The calculation leaves out thermal and zero-point expansion.", "The magnetic order is undecided, since the lowest states are too close to rank with confidence. The spins lie 8.4 Å or more apart and hardly couple, so they would be paramagnetic at all but the lowest temperatures.", "The gap depends on the order: in r²SCAN+rVV10 and on the same k-points, another state, with opposed spins and no net moment, has a gap that is 0.08 eV wider."], "on_the_method": {"known_error": "We have no test on magnets or on crystals of molecules or on bands as narrow as its electrons' and holes', whose masses depend strongly on the functional, and whose real carriers often hop as small polarons."}}, "run_times": {"this_property": ["r²SCAN+rVV10 single point with band energies, 5 runs (75 atoms, 80 k-points, spin-polarised): from 31 s (bands at 1 k-point) to 4.3 min (bands at 320 k-points) on 16 vCPUs, summing to 9.9 min.", "BoltzTraP2, band interpolation and Boltzmann transport (75 atoms, 4 bands, 251 irreducible k-points): 2 s on 4 vCPUs (AMD EPYC).", "Together these used 2.6 vCPU-hours."]}}